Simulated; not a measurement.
{"formula": "NbCo10B3", "space_group": "Fm-3m", "property": "magnetic ground state among collinear orders", "method": {"name": "r²SCAN", "program": "dft", "known_error": "On metals of V to Ni other than oxides and halides in our tests, it told rightly whether a magnet has a net moment or is an antiferromagnet in 82 of 96, made strong magnets' net moments 14% too large on average, and gave moments to 13 of 22 that have no magnetic order. Its competing phases and elements may have used any of our builds. Put on one zero, their energies agreed within 0.13 meV per atom in nine of ten, but about one magnetic run in fifty ended in another state."}, "notes": ["The moments are spins alone, and a site's is that within a sphere whose radius is about 0.4 of its atom's shortest bond.", "A label such as Co1 counts that element's sites, in the structure's order.", "Moments that are too large can reverse the polarisation's sign, as they do in iron.", "r²SCAN puts the magnetic metals Cr, Fe and Co too low in energy beside many of their compounds, so one that has been made can seem unstable, most of all where that element is among its competing phases.", "In our tests r²SCAN made most magnetic metals' net moments too large, a few by over half. A weak moment can be several times too large, and even a large one may not be real."], "caution": "Some of these results are doubtful; see the notes after them.", "values": {"magnetic_order": "ferromagnetic", "kind_of_order_is_decided_in_this_method": true, "net_moment_μB_per_formula_unit": 10.87, "magnetisation_T": 0.9, "site_moments_μB": {"Nb": -0.23, "Co1": 0.62, "Co2": 1.62, "B": -0.08}, "spin_polarisation_at_fermi_level_percent": -25, "list_of_orders": [{"order": "parallel spins", "energy_meV_per_magnetic_atom": 0}, {"order": "spins opposed in 2/3 of the Co2–Co2 pairs at 2.34 Å, none of the Co1–Co1 pairs at 2.42 Å and none of the Co2–Co2 pairs at 2.51 Å", "energy_meV_per_magnetic_atom": 72}, {"order": "spins opposed in none of the Co2–Co2 pairs at 2.34 Å, half of the Co1–Co1 pairs at 2.42 Å and half of the Co2–Co2 pairs at 2.51 Å", "energy_meV_per_magnetic_atom": 76}, {"order": "spins opposed in all of the Co2–Co2 pairs at 2.34 Å, none of the Co1–Co1 pairs at 2.42 Å and 1/3 of the Co2–Co2 pairs at 2.51 Å (0.2 to 1.5 μB on only 4/5 of the Co)", "energy_meV_per_magnetic_atom": 135}]}, "structure": {"cell": {"a": 10.41}, "sites": [["Nb", "8c", 0.25, 0.25, 0.25], ["Co", "32f", 0.3836, 0.3836, 0.3836], ["Co", "48h", 0, 0.1706, 0.1706], ["B", "24e", 0.2736, 0, 0]], "relaxed_in": "r²SCAN", "starting_structure": "a calculated one from the Alexandria database"}, "ground_state": {"method": "r²SCAN", "program": "dft", "energy_above_hull_meV_per_atom": 60}, "notes_on_the_results": {"notes": ["By their coarse meshes of k-points, the list's energies can be several meV off.", "The polarisation is averaged over about 0.1 eV, and is negative since it favours the minority spin.", "This is the lowest state found from ten collinear starts. The list's distances and energies, per Co, are from rougher runs with fewer k-points, on the structure relaxed from parallel spins. With the two compared states relaxed and with the full k-points, the best other state lies 62 meV per Co higher. The list leaves out further states, from +149 up."]}}